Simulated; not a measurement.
{"series": "AlN with 20 X on cation sites, in a cell of 48 formula units, stress-free", "what_changes": "the element X", "about": "These values are gathered from the members' own records, and the series may have further members that aren't given here. A pair of members is compared in the methods that have both. The methods disagree on it if two put it in opposite orders, each by more than any stated margin, and it's otherwise too close to tell if one is within that margin. Signs are counted likewise. A percentage is null where the mean size is within the margin. Agreement between methods doesn't show that they're right.", "quantities": [{"quantity": "the rock salt phase's energy over the wurtzite phase's, in meV per formula unit", "methods_and_checks": ["DFT, from structures that the learned potential PET-MAD proposed. Each semilocal functional has its own relaxations, and any other method is a single point on those of r²SCAN+rVV10. Rock salt's cations are always quasi-random. The nearest checks against measurements follow, for r²SCAN+rVV10. The dopant's share past which rock salt is lower than wurtzite, against where it first appears in films: 33% off on 4 values (mark 25%). This missed our marks. It's 49% against 35 to 40% in AlScN, 37% against 58% in ZnMgO, and 19% against 30% in AlCrN."], "members": [{"member": "Sc", "r²SCAN+rVV10": 40.0, "r²SCAN": 86.4, "PBEsol": -26.6, "LDA": -51.7, "HSE06": 52.1}, {"member": "Y", "note": "Its own record lists a doubt. In r²SCAN, the rock salt phase distorted past our own limit of 0.40 Å rms.", "r²SCAN+rVV10": 221.1, "PBEsol": 167.1, "LDA": 159.0, "HSE06": 231.7}, {"member": "Gd", "note": "No value, as the rock salt phase distorted past our own limit of 0.40 Å rms."}, {"member": "La", "note": "No value, as the wurtzite phase stayed polar, but distorted past our own limit of 0.40 Å rms."}, {"member": "Lu", "r²SCAN+rVV10": 193.5, "r²SCAN": 238.1, "PBEsol": 132.4, "LDA": 119.2, "HSE06": 217.1}, {"member": "In", "r²SCAN+rVV10": 537.2, "r²SCAN": 583.1, "PBEsol": 488.7, "LDA": 493.1, "HSE06": 578.9}, {"member": "Er", "note": "Its own record lists a doubt. In r²SCAN, the rock salt phase distorted past our own limit of 0.40 Å rms.", "r²SCAN+rVV10": 223.2, "PBEsol": 166.4, "LDA": 156.9, "HSE06": 241.6}, {"member": "Cr", "note": "Its own record lists a doubt. The search for electronic states lowered the wurtzite phase by 0.09 eV a cell in HSE06. The lower energy is used, but the atoms weren't relaxed again in that state. In the wurtzite phase the DFT code warned of changed_order and unconfirmed_state. In r²SCAN+rVV10 the wurtzite phase has almost no gap, for which the run's four k-points are few. In PBEsol, the rock salt phase didn't settle, so it has no value there. The search for electronic states lowered the rock salt phase by 0.95 eV a cell in LDA. The lower energy is used, but the atoms weren't relaxed again in that state. In the rock salt phase the DFT code warned of changed_order, lost_moment, lower_energy_magnetic_state and unconfirmed_state. The cell's net moment differs between the rock salt phase and the wurtzite phase, at 6 against 16 μB in LDA, so the energy between them includes a change of spins. In the r²SCAN+rVV10 relaxation's own k-point and electronic state, the rock salt phase lies at -206.4 meV per formula unit, and not -198.0.", "r²SCAN+rVV10": -198.0, "r²SCAN": -150.3, "LDA": -210.6, "HSE06": -284.2}], "agreement": {"margin": 2.0, "all methods": {"on_each_member's_sign": {"agree": 5, "disagree": 1}, "on_each_pair's_order": {"agree": 14, "disagree": 1}}, "LDA against r²SCAN+rVV10": {"on_each_member's_sign": {"agree": 5, "disagree": 1}, "on_each_pair's_order": {"agree": 14, "disagree": 1}, "mean_difference": -58.5, "mean_absolute_difference_as_percent_of_the_mean_size": 24.8, "mean_absolute_difference_in_changes_between_members_as_percent_of_their_mean_size": 11.5}, "HSE06 against r²SCAN+rVV10": {"on_each_member's_sign": {"agree": 6, "disagree": 0}, "on_each_pair's_order": {"agree": 15, "disagree": 0}, "mean_difference": 3.37, "mean_absolute_difference_as_percent_of_the_mean_size": 13.6, "mean_absolute_difference_in_changes_between_members_as_percent_of_their_mean_size": 16.1}, "PBEsol against r²SCAN+rVV10": {"on_each_member's_sign": {"agree": 4, "disagree": 1}, "on_each_pair's_order": {"agree": 9, "disagree": 0, "too_close_to_tell": 1}, "mean_difference": -57.4, "mean_absolute_difference_as_percent_of_the_mean_size": 23.6, "mean_absolute_difference_in_changes_between_members_as_percent_of_their_mean_size": 4.2}, "r²SCAN against r²SCAN+rVV10": {"on_each_member's_sign": {"agree": 4, "disagree": 0}, "on_each_pair's_order": {"agree": 6, "disagree": 0}, "mean_difference": 46.1, "mean_absolute_difference_as_percent_of_the_mean_size": 19.1, "mean_absolute_difference_in_changes_between_members_as_percent_of_their_mean_size": 0.4}}}, {"quantity": "the wurtzite phase's gap, in eV", "methods_and_checks": ["DFT, from structures that the learned potential PET-MAD proposed. Each semilocal functional has its own relaxations, and any other method is a single point on those of r²SCAN+rVV10. The gap counts a defect's level. The nearest checks against measurements follow. The HSE06 gap, against AlScN, AlBN, AlYN and ZnMgO films: 12% off on 13 values (mark 10%); the changes are 39% off; 7 of 8 go the right way. This missed our marks."], "members": [{"member": "Sc", "r²SCAN+rVV10": 3.56, "r²SCAN": 3.64, "PBEsol": 3.01, "LDA": 2.83, "HSE06": 4.43}, {"member": "Y", "r²SCAN+rVV10": 2.89, "r²SCAN": 2.92, "PBEsol": 2.43, "LDA": 2.51, "HSE06": 3.6}, {"member": "Gd", "r²SCAN+rVV10": 2.66, "r²SCAN": 2.69, "PBEsol": 2.21, "LDA": 2.29, "HSE06": 3.33}, {"member": "La", "note": "No value, as the wurtzite phase stayed polar, but distorted past our own limit of 0.40 Å rms."}, {"member": "Lu", "r²SCAN+rVV10": 3.31, "r²SCAN": 3.33, "PBEsol": 2.8, "LDA": 2.97, "HSE06": 4.03}, {"member": "In", "r²SCAN+rVV10": 2.12, "r²SCAN": 2.13, "PBEsol": 1.66, "LDA": 1.82, "HSE06": 2.88}, {"member": "Er", "r²SCAN+rVV10": 3.05, "r²SCAN": 3.07, "PBEsol": 2.54, "LDA": 2.68, "HSE06": 3.73}, {"member": "Cr", "note": "Its own record lists a doubt. The search for electronic states lowered the wurtzite phase by 0.09 eV a cell in HSE06. The lower energy is used, but the atoms weren't relaxed again in that state. In the wurtzite phase the DFT code warned of changed_order and unconfirmed_state. In r²SCAN+rVV10 the wurtzite phase has almost no gap, for which the run's four k-points are few.", "r²SCAN+rVV10": 0.02, "r²SCAN": 0.03, "PBEsol": 0.0, "LDA": 0.04, "HSE06": 0.52}], "agreement": {"margin": 0.03, "all methods": {"on_each_member's_sign": {"agree": 6, "disagree": 0, "too_close_to_tell": 1}, "on_each_pair's_order": {"agree": 20, "disagree": 1}}, "r²SCAN against r²SCAN+rVV10": {"on_each_member's_sign": {"agree": 6, "disagree": 0, "too_close_to_tell": 1}, "on_each_pair's_order": {"agree": 21, "disagree": 0}, "mean_difference": 0.0286, "mean_absolute_difference_as_percent_of_the_mean_size": 1.1, "mean_absolute_difference_in_changes_between_members_as_percent_of_their_mean_size": 1.9}, "PBEsol against r²SCAN+rVV10": {"on_each_member's_sign": {"agree": 6, "disagree": 0, "too_close_to_tell": 1}, "on_each_pair's_order": {"agree": 21, "disagree": 0}, "mean_difference": -0.423, "mean_absolute_difference_as_percent_of_the_mean_size": 16.8, "mean_absolute_difference_in_changes_between_members_as_percent_of_their_mean_size": 13.1}, "LDA against r²SCAN+rVV10": {"on_each_member's_sign": {"agree": 6, "disagree": 0, "too_close_to_tell": 1}, "on_each_pair's_order": {"agree": 20, "disagree": 1}, "mean_difference": -0.353, "mean_absolute_difference_as_percent_of_the_mean_size": 14.3, "mean_absolute_difference_in_changes_between_members_as_percent_of_their_mean_size": 18.2}, "HSE06 against r²SCAN+rVV10": {"on_each_member's_sign": {"agree": 6, "disagree": 0, "too_close_to_tell": 1}, "on_each_pair's_order": {"agree": 21, "disagree": 0}, "mean_difference": 0.701, "mean_absolute_difference_as_percent_of_the_mean_size": 27.9, "mean_absolute_difference_in_changes_between_members_as_percent_of_their_mean_size": 9.9}}}, {"quantity": "the barrier to uniform reversal by the layered hexagonal structure, in meV per formula unit", "methods_and_checks": ["DFT, from structures that the learned potential PET-MAD proposed. Each semilocal functional has its own relaxations, and any other method is a single point on those of r²SCAN+rVV10. A barrier is its top over the starting state, so it leaves out the larger climb from any lower structure on the way. Barriers have no measured values. The nearest checks against measurements follow, for r²SCAN+rVV10. The steepest slope of a uniform reversal's energy against its polarisation, in stress-free cells, against alloy films' coercive fields: 4.0 times as large on 9 values (mark 50%). This missed our marks. In clamped AlScN it's 6 times. Films switch by nuclei and moving walls. That slope's relative changes, against those of coercive fields: the changes are 39% off; 12 of 14 go the right way. This met our marks."], "members": [{"member": "Sc", "note": "Its own record lists a doubt. The free path reaches the same state as the route by the layered hexagonal structure over a lower top whose rows are also in step, so that band's barrier may be only an upper bound. The rest of the free path needn't be uniform, though.", "r²SCAN": 53.7, "PBEsol": 20.8, "LDA": 13.5, "HSE06": 43.9}, {"member": "Y", "r²SCAN+rVV10": 158.2, "r²SCAN": 163.7, "PBEsol": 124.2, "LDA": 125.2, "HSE06": 151.0}, {"member": "Gd", "r²SCAN+rVV10": 199.5, "r²SCAN": 202.6, "PBEsol": 167.0, "LDA": 170.9, "HSE06": 191.9}, {"member": "La", "note": "No value, as the wurtzite phase stayed polar, but distorted past our own limit of 0.40 Å rms."}, {"member": "Lu", "r²SCAN+rVV10": 128.1, "r²SCAN": 137.1, "PBEsol": 97.6, "LDA": 93.8, "HSE06": 130.2}, {"member": "In", "r²SCAN+rVV10": 347.3, "r²SCAN": 356.2, "PBEsol": 321.3, "LDA": 329.7, "HSE06": 353.3}, {"member": "Er", "r²SCAN+rVV10": 155.6, "r²SCAN": 162.8, "PBEsol": 122.8, "LDA": 122.0, "HSE06": 154.1}, {"member": "Cr", "note": "Its own record lists a doubt. The search for electronic states lowered the wurtzite phase by 0.09 eV a cell in HSE06. The lower energy is used, but the atoms weren't relaxed again in that state. In the wurtzite phase the DFT code warned of changed_order and unconfirmed_state. In r²SCAN+rVV10 the wurtzite phase has almost no gap, for which the run's four k-points are few. In PBEsol, the top of the route by the layered hexagonal structure didn't settle, so it has no value there. On the route by the layered hexagonal structure none of HSE06's inner points lies above the start, so it's given no barrier. The structure found as the top of the route by the layered hexagonal structure lies no higher than an end of its path in LDA (4.0 meV per formula unit), so it's no top there, and isn't given as a barrier. In PBEsol the band by the layered hexagonal structure settled on another way than in r²SCAN+rVV10, so its top isn't counted as this route's barrier. In LDA the band by the layered hexagonal structure settled on another way than in r²SCAN+rVV10, so its top (4.0 meV per formula unit) isn't counted as this route's barrier. In images of the route by the layered hexagonal structure, the DFT code warned of changed_order, lost_moment, lower_energy_magnetic_state, misaligned_moment, saddle_point and unconfirmed_state. The search for electronic states lowered the top of the route by the layered hexagonal structure by 0.31 eV a cell in LDA. The lower energy is used, but the atoms weren't relaxed again in that state. In the top of the route by the layered hexagonal structure the DFT code warned of changed_order and unconfirmed_state. In r²SCAN+rVV10 the top of the route by the layered hexagonal structure has almost no gap, for which the run's four k-points are few.", "r²SCAN+rVV10": 18.9, "r²SCAN": 26.8}]}, {"quantity": "the barrier on the lowest free path found, in meV per formula unit", "methods_and_checks": ["DFT, from structures that the learned potential PET-MAD proposed. Each semilocal functional has its own relaxations, and any other method is a single point on those of r²SCAN+rVV10. A barrier is its top over the starting state, so it leaves out the larger climb from any lower structure on the way. On a free path the rows of atoms needn't reverse in step, so its barrier depends on the cell's size. The main method is r²SCAN+rVV10. The other methods have only the saddle that is highest in the main one. Barriers have no measured values. The nearest checks against measurements follow, for r²SCAN+rVV10. The steepest slope of a uniform reversal's energy against its polarisation, in stress-free cells, against alloy films' coercive fields: 4.0 times as large on 9 values (mark 50%). This missed our marks. In clamped AlScN it's 6 times. Films switch by nuclei and moving walls. That slope's relative changes, against those of coercive fields: the changes are 39% off; 12 of 14 go the right way. This met our marks."], "members": [{"member": "Sc", "note": "Its rows are in step at its top. Its own record lists a doubt. In r²SCAN no saddle was found near the free path's top, so it has no value there.", "r²SCAN+rVV10": 37.7, "PBEsol": 14.6, "LDA": 8.1, "HSE06": 37.1}, {"member": "Y", "r²SCAN+rVV10": 32.9, "r²SCAN": 28.8, "PBEsol": 32.5, "LDA": 34.2, "HSE06": 28.0}, {"member": "Gd", "note": "Its own record lists a doubt. On the free path HSE06 has only a point at the r²SCAN+rVV10 top, and is much lower there. Its own top may lie elsewhere on that path and be higher.", "r²SCAN+rVV10": 32.6, "r²SCAN": 28.3, "PBEsol": 33.3, "LDA": 35.5, "HSE06": 22.6}, {"member": "La", "note": "No value, as the wurtzite phase stayed polar, but distorted past our own limit of 0.40 Å rms."}, {"member": "Lu", "r²SCAN+rVV10": 52.0, "r²SCAN": 49.1, "PBEsol": 48.9, "LDA": 51.2, "HSE06": 44.2}, {"member": "In", "r²SCAN+rVV10": 95.3, "r²SCAN": 89.1, "PBEsol": 91.5, "LDA": 96.8, "HSE06": 86.8}, {"member": "Er", "r²SCAN+rVV10": 43.4, "r²SCAN": 39.9, "PBEsol": 42.1, "LDA": 45.0, "HSE06": 34.8}, {"member": "Cr", "note": "No value, for a reason that its own record gives."}], "agreement": {"margin": 2.0, "all methods": {"on_each_member's_sign": {"agree": 6, "disagree": 0}, "on_each_pair's_order": {"agree": 11, "disagree": 3, "too_close_to_tell": 1}}, "PBEsol against r²SCAN+rVV10": {"on_each_member's_sign": {"agree": 6, "disagree": 0}, "on_each_pair's_order": {"agree": 12, "disagree": 2, "too_close_to_tell": 1}, "mean_difference": -5.17, "mean_absolute_difference_as_percent_of_the_mean_size": 11.0, "mean_absolute_difference_in_changes_between_members_as_percent_of_their_mean_size": 34.8}, "LDA against r²SCAN+rVV10": {"on_each_member's_sign": {"agree": 6, "disagree": 0}, "on_each_pair's_order": {"agree": 12, "disagree": 2, "too_close_to_tell": 1}, "mean_difference": -3.85, "mean_absolute_difference_as_percent_of_the_mean_size": 12.8, "mean_absolute_difference_in_changes_between_members_as_percent_of_their_mean_size": 45.1}, "HSE06 against r²SCAN+rVV10": {"on_each_member's_sign": {"agree": 6, "disagree": 0}, "on_each_pair's_order": {"agree": 13, "disagree": 1, "too_close_to_tell": 1}, "mean_difference": -6.73, "mean_absolute_difference_as_percent_of_the_mean_size": 13.7, "mean_absolute_difference_in_changes_between_members_as_percent_of_their_mean_size": 15.6}, "r²SCAN against r²SCAN+rVV10": {"on_each_member's_sign": {"agree": 5, "disagree": 0}, "on_each_pair's_order": {"agree": 9, "disagree": 0, "too_close_to_tell": 1}, "mean_difference": -4.2, "mean_absolute_difference_as_percent_of_the_mean_size": 8.2, "mean_absolute_difference_in_changes_between_members_as_percent_of_their_mean_size": 5.1}}}, {"quantity": "the polarisation that reverses by the layered hexagonal structure, in μC/cm²", "methods_and_checks": ["DFT, from structures that the learned potential PET-MAD proposed. Each semilocal functional has its own relaxations, and any other method is a single point on those of r²SCAN+rVV10. The nearest checks against measurements follow, for r²SCAN+rVV10. The polarisation, against the remanent one of AlScN, AlBN, AlYN, AlGdN, GaScN and ZnMgO films: 7% off on 15 values (mark 10%); the changes are 37% off; 6 of 6 go the right way. This met our marks."], "members": [{"member": "Sc", "r²SCAN+rVV10": 102.5, "r²SCAN": 104.7, "PBEsol": 98.5, "LDA": 95.4}, {"member": "Y", "r²SCAN+rVV10": 98.3, "r²SCAN": 98.8, "PBEsol": 97.1, "LDA": 98.1}, {"member": "Gd", "r²SCAN+rVV10": 102.2, "r²SCAN": 102.1, "PBEsol": 101.2, "LDA": 102.6}, {"member": "La", "note": "No value, as the wurtzite phase stayed polar, but distorted past our own limit of 0.40 Å rms."}, {"member": "Lu", "r²SCAN+rVV10": 103.0, "r²SCAN": 103.6, "PBEsol": 101.9, "LDA": 102.8}, {"member": "In", "r²SCAN+rVV10": 123.4, "r²SCAN": 123.0, "PBEsol": 123.3, "LDA": 125.6}, {"member": "Er", "r²SCAN+rVV10": 101.0, "r²SCAN": 101.6, "PBEsol": 99.9, "LDA": 101.0}, {"member": "Cr", "note": "No value, for a reason that its own record gives."}], "agreement": {"margin": 0.3, "all methods": {"on_each_member's_sign": {"agree": 6, "disagree": 0}, "on_each_pair's_order": {"agree": 10, "disagree": 4, "too_close_to_tell": 1}}, "r²SCAN against r²SCAN+rVV10": {"on_each_member's_sign": {"agree": 6, "disagree": 0}, "on_each_pair's_order": {"agree": 13, "disagree": 1, "too_close_to_tell": 1}, "mean_difference": 0.567, "mean_absolute_difference_as_percent_of_the_mean_size": 0.7, "mean_absolute_difference_in_changes_between_members_as_percent_of_their_mean_size": 11.5}, "PBEsol against r²SCAN+rVV10": {"on_each_member's_sign": {"agree": 6, "disagree": 0}, "on_each_pair's_order": {"agree": 13, "disagree": 1, "too_close_to_tell": 1}, "mean_difference": -1.42, "mean_absolute_difference_as_percent_of_the_mean_size": 1.3, "mean_absolute_difference_in_changes_between_members_as_percent_of_their_mean_size": 15.3}, "LDA against r²SCAN+rVV10": {"on_each_member's_sign": {"agree": 6, "disagree": 0}, "on_each_pair's_order": {"agree": 11, "disagree": 2, "too_close_to_tell": 2}, "mean_difference": -0.817, "mean_absolute_difference_as_percent_of_the_mean_size": 1.6, "mean_absolute_difference_in_changes_between_members_as_percent_of_their_mean_size": 36.8}}}]}